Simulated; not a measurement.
{"formula": "Mg2MnSbO6", "space_group": "P1", "property": "magnetic ground state among collinear orders", "method": {"name": "r²SCAN+U (U = 1.7 eV on Mn)", "program": "dft", "known_error": "On oxides and halides with a U in our tests, it told rightly whether a magnet has a net moment or is an antiferromagnet in 158 of 184, missed measured ordered moments by 0.3 μB on average, and gave an order to 10 of 11 that really have none. Its competing phases and elements may have used one too. Put on one zero, their energies agreed within 0.13 meV per atom in nine of ten, but about one magnetic run in fifty ended in another state."}, "notes": ["The moments are spins alone, and a site's is that within a sphere whose radius is about 0.4 of its atom's shortest bond.", "A label such as O5 counts that element's sites, in the structure's order.", "The values with spin–orbit coupling rest on a further run, with no atom moved and the spins started along c. All the others leave it out.", "In our tests on oxides, the gap in r²SCAN with a U missed measured ones by 0.5 eV on average, and was about as often too wide as too narrow."], "caution": "Some of these results are doubtful; see the notes after them.", "values": {"magnetic_order": "antiferromagnetic", "kind_of_order_is_decided_in_this_method": true, "net_moment_μB_per_formula_unit": 0.0, "site_moments_μB": {"Mn": [3.35, -3.35], "O5": [0.03, -0.03], "O6": [0.04, -0.04]}, "with_spin_orbit": {"sizes_of_spin_moments_μB": {"Mn": 3.35}}, "without_it_on_the_same_k_points": {"sizes_of_spin_moments_μB": {"Mn": 3.35}}, "list_of_orders": [{"order": "the ground state's order (spins opposed in all of the Mn–Mn pairs at 5.06 Å, none at 5.17 Å and none at 5.39 Å)", "energy_meV_per_magnetic_atom": -2.3}, {"order": "spins opposed in none of the Mn–Mn pairs at 5.06 Å, all at 5.17 Å and none at 5.39 Å", "energy_meV_per_magnetic_atom": -2.1}, {"order": "spins opposed in none of the Mn–Mn pairs at 5.06 Å, all at 5.17 Å and all at 5.39 Å", "energy_meV_per_magnetic_atom": -1.2}, {"order": "parallel spins", "energy_meV_per_magnetic_atom": 0}]}, "structure": {"cell": {"a": 5.055, "b": 5.168, "c": 5.387, "alpha": 62.7, "beta": 89.8, "gamma": 61.85}, "sites": [["Mg", "1a", 0, 0, 0], ["Mg", "1a", 0.489, 0.0121, 0.4915], ["Mn", "1a", 0.2791, 0.4364, 0.8679], ["Sb", "1a", 0.7853, 0.427, 0.3775], ["O", "1a", 0.0717, 0.2542, 0.1622], ["O", "1a", 0.1757, 0.2538, 0.6681], ["O", "1a", 0.4016, 0.5271, 0.1578], ["O", "1a", 0.5609, 0.5343, 0.6638], ["O", "1a", 0.6958, 0.8909, 0.1874], ["O", "1a", 0.8801, 0.9565, 0.654]], "relaxed_in": "r²SCAN+U (U = 1.7 eV on Mn)", "starting_structure": "a calculated one from the Alexandria database"}, "ground_state": {"method": "r²SCAN+U", "program": "dft", "energy_above_hull_meV_per_atom": 30}, "notes_on_the_results": {"notes": ["By their coarse meshes of k-points, the list's energies can be several meV off.", "Learned potentials relaxed some other structures of this formula and put them higher, and DFT didn't calculate them, so one may still be lower.", "Spins are opposed in all of the Mn–Mn pairs at 5.06 Å and in none at 5.17 Å. The spins form alternating (100) layers, 4.3 Å apart.", "This is the lowest state found from eight collinear starts. The list's distances and energies, per Mn, are from rougher runs with fewer k-points, on the structure relaxed from parallel spins. With the full k-points, and relaxed only where that promised a gain, this state lies 2.3 meV per Mn below parallel spins. Relaxing this order promised next to no gain, so its structure is the one to which the parallel start relaxed. The list leaves out further states, from +0.2 up.", "The electrons with a U may settle in several states, and this is the lowest that a search found in this cell."]}}